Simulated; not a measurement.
{"formula": "CrPd6Sn", "space_group": "P4/mmm", "property": "plasma frequency and Fermi velocity", "method": {"name": "r²SCAN", "program": "The DFT code and BoltzTraP2 26.3.1", "known_error": "In our tests on 28 metals, its plasma frequencies missed the measured ones by 13% in the median and were mostly too high, most of all in the magnets Fe and FeSn, at 1.7 and 2.6 times the measured."}, "notes": ["BoltzTraP2 interpolated the bands from 3672 irreducible k-points. The sums over the Fermi surface are at 300 K, without spin–orbit coupling. The plasma frequency is Drude's, unscreened. All electrons are taken to have one mean free path λ, which isn't calculated. Correlations that make electrons heavier are left out.", "These are the figures of the magnetic order that is given, and can change much with that order.", "The remaining notes are on the crystal's structure and ground state.", "r²SCAN puts the magnetic metals Cr, Fe and Co too low in energy beside many of their compounds, so one that has been made can seem unstable, most of all where that element is among its competing phases.", "r²SCAN can give a metal moments that are too large, or that the real one lacks, and can choose the wrong order."], "values": {"plasma_frequency_eV": 3.01, "rms_fermi_velocity_1e5_m_per_s": 2.39, "resistivity_times_mean_free_path_1e-16_ohm_m2": 15.3, "lowest_plasma_frequency_eV": 2.9, "highest_plasma_frequency_eV": 3.24, "resistivity_times_mean_free_path_along_best_axis_1e-16_ohm_m2": 13.9, "resistivity_times_mean_free_path_along_worst_axis_1e-16_ohm_m2": 16.2}, "structure": {"cell": {"a": 3.968, "c": 7.826}, "sites": [["Cr", "1a", 0, 0, 0], ["Pd", "1c", 0.5, 0.5, 0], ["Pd", "1d", 0.5, 0.5, 0.5], ["Pd", "4i", 0, 0.5, 0.2442], ["Sn", "1b", 0, 0, 0.5]], "relaxed_in": "r²SCAN", "starting_structure": "a calculated one from the Alexandria database"}, "ground_state": {"method": "r²SCAN", "program": "dft", "energy_above_hull_meV_per_atom": 21, "magnetic_order": "antiferromagnetic"}, "notes_on_the_results": {"notes": ["The plasma frequency is 2.90 eV in the ab plane and 3.24 along c, with a root mean square of 3.01. On their own k-mesh, these sums have 0.94 states per eV and atom at the Fermi level.", "The resistivity times λ is 16.2 × 10⁻¹⁶ Ω m² in the ab plane and 13.9 along c, with a harmonic mean of 15.3."]}, "run_times": {"this_property": ["r²SCAN single point with band energies, 33 runs (16 atoms, 392 k-points, spin-polarised): from 30 s (bands at 40 k-points) to 89 s (bands at 283 k-points) on 16 vCPUs, summing to 36 min.", "BoltzTraP2, band interpolation and Boltzmann transport, 5 runs (16 atoms, 28 bands): from 7 s (100 irreducible k-points) to 29 s (1,404 irreducible k-points) on 4 vCPUs (AMD EPYC), summing to 67 s.", "BoltzTraP2, band interpolation and Boltzmann transport (16 atoms, 28 bands, 3,672 irreducible k-points): 2.1 min on 32 vCPUs (AMD EPYC).", "Together these used 11 vCPU-hours."]}}